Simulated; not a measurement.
{"formula": "Rb2KAu3As2", "space_group": "R-3m", "property": "orbital make-up of the electronic states", "method": {"name": "r²SCAN+rVV10, with Löwdin's projections of the states", "program": "our DFT code", "known_error": "In our tests on 61 crystals, our DFT code and VASP agreed within 0.05 eV on a centre and 1 point on a share nine times in ten, but another choice of orbitals often changes a share by 10 to 60% of itself, and typically moves a centre by 0.1 eV, or by 0.3 for an early metal's d and 0.7 for a metal's p."}, "notes": ["Our DFT code projects the states on free atoms' orbitals, made orthogonal by Löwdin's method, and our own script averages over energy, so counts and shares are approximate.", "A shell's centre is the mean energy of the middle 80% of its filled states, over all its element's atoms, and its marks are the means around their 10% and 90% points. Its count includes its share of the bonds, so a formally empty shell has one too.", "The shares of the highest filled and the lowest empty state are means over any states that are degenerate with them. Those within 0.3 eV can differ, since a flatter band nearby can outweigh that state.", "These states are calculated without spin–orbit coupling, which would split Au 5d and Rb 4p.", "The remaining notes are on the crystal's structure and ground state.", "The gap in r²SCAN+rVV10 is typically 20 to 30% too narrow, by our tests.", "With spin–orbit coupling a gap in r²SCAN+rVV10 is usually too narrow, so it needn't be nearer the real one than the gap without."], "caution": "Some of these results are doubtful; see the notes after them.", "values": {"filled_shells": {"Rb 4p": {"electrons_per_atom": 6.0, "centre_eV": -11.56, "lower_mark_eV": -11.9, "upper_mark_eV": -11.1}, "K 3p": {"electrons_per_atom": 6.0, "centre_eV": -15.03, "lower_mark_eV": -15.1, "upper_mark_eV": -15.0}, "Au 5d": {"electrons_per_atom": 9.7, "centre_eV": -3.56, "lower_mark_eV": -4.8, "upper_mark_eV": -2.2}, "As 4s": {"electrons_per_atom": 1.7, "centre_eV": -10.07, "lower_mark_eV": -11.6, "upper_mark_eV": -4.6}, "As 4p": {"electrons_per_atom": 4.2, "centre_eV": -1.91, "lower_mark_eV": -5.0, "upper_mark_eV": -0.3}}, "shares_within_0.3_eV_of_the_valence_band_top_percent": {"As 4p": 62, "Au 5d": 24, "the rest": 13}, "shares_within_0.3_eV_of_the_conduction_band_bottom_percent": {"As 4p": 12, "As 4s": 4, "Au 5d": 1, "the rest": 83}, "shares_of_the_highest_filled_state_percent": {"As 4p": 79, "Au 5d": 16, "the rest": 5}, "shares_of_the_lowest_empty_state_percent": {"As 4p": 18, "As 4s": 5, "the rest": 77}}, "structure": {"cell": {"a": 6.237, "c": 20.492}, "sites": [["Rb", "6c", 0, 0, 0.4149], ["K", "3a", 0, 0, 0], ["Au", "9d", 0.5, 0, 0.5], ["As", "6c", 0, 0, 0.2516]], "relaxed_in": "r²SCAN+rVV10", "starting_structure": "a calculated one, made by putting other elements into a structure from the Materials Project or the Crystallography Open Database and relaxing it with the learned potential PET-OMat"}, "ground_state": {"method": "r²SCAN+rVV10", "program": "our DFT code", "energy_above_hull_meV_per_atom": 27, "magnetic_order": "none"}, "notes_on_the_results": {"notes": ["Energies are from the valence-band top, and states are counted down to −12 eV, or −17 for Rb 4p, K 3p, As 4s and As 4p. A shell may have gaps between its marks, so its centre is a mean and needn't be a level. Weight in a distant band can pull a mark far out, and the centre too.", "The highest energy at which Rb 4p holds most of the states is −11.24 eV, with no empty range between that and the next filled states. The highest energy at which K 3p holds most of the states is −14.94 eV, and the next band begins 2.90 eV above that.", "The rest of the states lies in shells that aren't named, such as most elements' outer s, or in no orbital, as between the atoms. At the conduction-band bottom it is so large that the named shells are a poor description. Most metals' empty p shells aren't projected on, so their neighbours' counts and shares take in part of that weight."]}, "run_times": {"this_property": ["Our DFT code, r²SCAN+rVV10 single point with density of states (8 atoms, 5×5×5 k-mesh, 11×11×11 k-mesh for the density of states): 23 s on 16 vCPUs (AMD EPYC)."]}}